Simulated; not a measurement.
{"formula": "SrAg2Si2", "space_group": "I4/mmm", "property": "surface energy and work function", "of": {"face": "(0 0 1)", "terminations": ["2 Ag, with Si at 1.46 Å beneath it as cut", "Si, with Sr at 1.16 Å beneath it as cut"]}, "method": {"name": "r²SCAN on a slab", "program": "dft", "known_error": "In our r²SCAN tests, work functions were 0.2 eV too low on average and up to 0.7 (37 faces of 16 crystals), and five elements' mean surface energies within 21% of measurement; compounds' are untested."}, "notes": ["The surface stress is rough: in our test on one face of a metal, it went from 0.8 to 1.9 N/m with the mesh and the thickness.", "The cut breaks 20.8 Ag–Si (2.64 Å) and 20.8 Sr–Ag (3.42 Å) bonds per nm², for the two new faces together.", "The slab's two sides differ, so its energy and stress are their means, and any pair of numbers is in the order of the terminations.", "The slab is bare and stoichiometric. A learned potential (PET-OMat) chose its cut and starting positions, from which r²SCAN relaxed it, with its middle held. A reconstruction may have been missed, and no other thickness was tried."], "values": {"mean_surface_energy_J_per_m2": 1.18, "work_function_eV": [3.58, 4.7], "mean_tensile_surface_stress_averaged_over_directions_N_per_m": -0.7, "outer_atoms_move_out_from_slab_middle_A": [{"Ag": -0.23}, {"Si": -0.13}]}, "structure": {"cell": {"a": 4.386, "c": 10.506}, "sites": [["Sr", "2a", 0, 0, 0], ["Ag", "4d", 0, 0.5, 0.25], ["Si", "4e", 0, 0, 0.3891]], "relaxed_in": "r²SCAN", "starting_structure": "a measured one from the Crystallography Open Database", "slab": {"atoms": 15, "thickness_A": 15.8, "surface_cell": {"a": 4.39, "b": 4.39, "gamma": 90.0}}}, "ground_state": {"method": "r²SCAN", "program": "dft", "energy_above_hull_meV_per_atom": 9, "magnetic_order": "none"}, "notes_on_the_results": {"notes": ["Another cut of this face gives 1.22 J/m²."]}, "run_times": {"this_property": ["The learned potential PET-OMat, first guess at the structure, which DFT may not use (5 atoms): 8 s on 4 vCPUs (Intel Xeon).", "The learned potential PET-OMat, screening and relaxations of candidate slabs, 3 runs (at most 112 atoms): from 23 s (1 face) to 3.4 min (12 faces) on 16 vCPUs, summing to 4.3 min.", "r²SCAN relaxation in a fixed cell, 5 runs (cell with vacuum): from 13 s (15 atoms, 81 k-points, 4 steps) to 54 s (40 atoms, 30 k-points, 4 steps) on 16 vCPUs (AMD EPYC), summing to 3.0 min.", "r²SCAN single point, 6 runs: from 21 s (10 atoms, 1,053 k-points) to 85 s (40 atoms, 63 k-points, cell with vacuum) on 16 vCPUs (AMD EPYC), summing to 4.7 min.", "r²SCAN single point, 4 runs: from 14 s (5 atoms, 13×13×13 k-mesh) to 57 s (5 atoms, 2,025 k-points) on 4 vCPUs (AMD EPYC), summing to 2.5 min.", "Together these used 3.4 vCPU-hours.", "These runs were for 5 cuts of its faces together."]}}